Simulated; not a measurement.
{"formula": "BaTiO3", "space_group": "P6_3/mmc", "property": "surface energy and band edges", "of": {"face": "(1 1 -2 0)", "termination": "half a plane of O, with O at 0.16 Å beneath it as cut"}, "method": {"name": "r²SCAN on a slab, with HSE06 for the band edges that are marked so", "program": "dft", "known_error": "In our tests on ten faces, ionisation energies were on average 0.4 eV off in HSE06 and 0.8 in r²SCAN, and up to 1.1 and 1.7 too low (MgO), and seven faces' affinities 0.3 and 0.4 eV off on average, and up to 0.9 and 1.2; the surface energy is untested."}, "notes": ["The cut leaves half of one plane on each side, and a face that ends in a whole plane can have very different values.", "The cut breaks 29.7 Ba–O (2.88 to 3.00 Å) and 4.2 Ti–O (1.97 Å) bonds per nm², for the two new faces together.", "The slab is bare and stoichiometric. A learned potential (PET-OMat) chose its cut and starting positions, from which r²SCAN relaxed it, with its middle held. A reconstruction may have been missed.", "The remaining notes are on the crystal's structure and ground state.", "A crystal with this formula and space group has been made, but this one began from another, predicted structure, and needn't have the same arrangement of atoms.", "The crystal lies 33 meV per atom above another structure of this formula, a measured one (COD 9016624) in space group R3m.", "The gap in r²SCAN is typically 20 to 30% too narrow, by our tests."], "caution": "Some of these results are doubtful; see the notes after them.", "structure": {"cell": {"a": 5.757, "c": 9.467}, "sites": [["Ba", "2a", 0, 0, 0], ["Ba", "2c", "1/3", "2/3", 0.25], ["Ti", "4f", "1/3", "2/3", 0.6113], ["O", "6g", 0.5, 0, 0], ["O", "6h", 0.8149, 0.6298, 0.25]], "relaxed_in": "r²SCAN", "starting_structure": "a calculated one from the Alexandria database", "slab": {"atoms": 120, "thickness_A": 17.3, "surface_cell": {"a": 9.47, "b": 9.97, "gamma": 90.0}}}, "values": {"surface_energy_J_per_m2": 0.91, "ionisation_energy_eV": 6.05, "electron_affinity_eV": 3.81, "ionisation_energy_hse06_eV": 6.78, "electron_affinity_hse06_eV": 3.46, "gap_at_face_eV": 2.25, "tensile_surface_stress_averaged_over_directions_N_per_m": -0.5, "outer_atoms_move_out_from_slab_middle_A": {"O": -0.23}}, "measured": ["Measured on BaTiO3 (P4mm): electron affinity 3.82 eV.", "Measured on BaTiO3 (phase not stated): electron affinity 3.82 eV (conduction band minimum relative to vacuum)."], "ground_state": {"method": "r²SCAN", "program": "dft", "energy_above_hull_meV_per_atom": 33, "magnetic_order": "none"}, "notes_on_the_results": {"notes": ["The surface stress isn't converged with thickness: a thinner slab gives -0.2 N/m."]}, "run_times": {"this_property": ["The learned potential PET-OMat, first guess at the structure, which DFT may not use (20 atoms): 10 s on 4 vCPUs (Intel Xeon).", "The learned potential PET-OMat, screening and relaxations of candidate slabs, 4 runs: from 2.0 min (at most 128 atoms, 1 face) to 12 min (at most 128 atoms, 13 faces) on 16 vCPUs (AMD EPYC), summing to 23 min.", "r²SCAN relaxation in a fixed cell, 6 runs (cell with vacuum): from 46 s (60 atoms, 6 k-points, 7 steps) to 2.7 min (120 atoms, 4 k-points, 8 steps) on 16 vCPUs (Intel Xeon), summing to 9.7 min.", "r²SCAN single point, 9 runs (cell with vacuum): from 41 s (60 atoms, 12 k-points) to 2.4 min (100 atoms, 8 k-points) on 16 vCPUs (Intel Xeon), summing to 12 min.", "r²SCAN single point, 4 runs: from 14 s (20 atoms, 81 k-points) to 72 s (60 atoms, 6 k-points, cell with vacuum) on 4 vCPUs (Intel Xeon), summing to 2.2 min.", "r²SCAN single point with band energies, 3 runs (cell with vacuum): from 3.3 min (100 atoms, 8 k-points, bands at 22 k-points) to 4.1 min (100 atoms, 12 k-points, bands at 18 k-points) on 16 vCPUs (Intel Xeon), summing to 11 min.", "r²SCAN single point with band energies (20 atoms, 48 k-points, bands at 1 k-point): 11 s on 4 vCPUs (Intel Xeon).", "HSE06 single point, 4 runs: from 23 s (20 atoms, 48 k-points) to 4.1 min (80 atoms, 4 k-points, cell with vacuum) on 16 vCPUs (Intel Xeon), summing to 11 min.", "Together these used 18 vCPU-hours.", "These runs were for 3 cuts of its faces together."]}}